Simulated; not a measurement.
{"formula": "RbNaLiAs", "space_group": "R3m", "property": "orbital make-up of the electronic states", "method": {"name": "r²SCAN+rVV10, with Löwdin's projections of the states", "program": "our DFT code", "known_error": "In our tests on 61 crystals, our DFT code and VASP agreed within 0.05 eV on a centre and 1 point on a share nine times in ten, but another choice of orbitals often changes a share by 10 to 60% of itself, and typically moves a centre by 0.1 eV, or by 0.3 for an early metal's d and 0.7 for a metal's p."}, "notes": ["Our DFT code projects the states on free atoms' orbitals, made orthogonal by Löwdin's method, and our own script averages over energy, so counts and shares are approximate.", "A shell's centre is the mean energy of the middle 80% of its filled states, over all its element's atoms, and its marks are the means around their 10% and 90% points. Its count includes its share of the bonds, so a formally empty shell has one too.", "Energies are from the valence-band top, and states are counted down to −17 eV. A shell may have gaps between its marks, so its centre is a mean and needn't be a level. Weight in a distant band can pull a mark far out, and the centre too.", "The shares of the highest filled and the lowest empty state are means over any states that are degenerate with them. Those within 0.3 eV can differ, since a flatter band nearby can outweigh that state.", "These states are calculated without spin–orbit coupling, which would split Rb 4p."], "caution": "Some of these results are doubtful; see the notes after them.", "values": {"filled_shells": {"Rb 4p": {"electrons_per_atom": 6.0, "centre_eV": -12.13, "lower_mark_eV": -12.2, "upper_mark_eV": -12.1}, "As 4s": {"electrons_per_atom": 1.7, "centre_eV": -9.01, "lower_mark_eV": -9.1, "upper_mark_eV": -8.7}, "As 4p": {"electrons_per_atom": 4.8, "centre_eV": -0.89, "lower_mark_eV": -1.8, "upper_mark_eV": -0.3}}, "shares_within_0.3_eV_of_the_valence_band_top_percent": {"As 4p": 94, "the rest": 6}, "shares_within_0.3_eV_of_the_conduction_band_bottom_percent": {"As 4p": 18, "As 4s": 13, "the rest": 69}, "shares_of_the_highest_filled_state_percent": {"As 4p": 96, "the rest": 4}, "shares_of_the_lowest_empty_state_percent": {"As 4s": 17, "the rest": 82}}, "structure": {"cell": {"a": 4.733, "c": 18.502}, "sites": [["Rb", "3a", 0, 0, 0], ["Na", "3a", 0, 0, 0.1822], ["Li", "3a", 0, 0, 0.4634], ["As", "3a", 0, 0, 0.7971]], "relaxed_in": "r²SCAN+rVV10", "starting_structure": "a calculated one from the Alexandria database"}, "ground_state": {"method": "r²SCAN+rVV10", "program": "our DFT code", "energy_above_hull_meV_per_atom": 56, "magnetic_order": "none"}, "notes_on_the_results": {"notes": ["The highest energy at which Rb 4p holds most of the states is −12.00 eV, and the next band begins 2.70 eV above that.", "The rest of the states lies in shells that aren't named, such as most elements' outer s, or in no orbital, as between the atoms. At the conduction-band bottom it is so large that the named shells are a poor description. Most metals' empty p shells aren't projected on, so their neighbours' counts and shares take in part of that weight.", "The remaining notes are on the crystal's structure and ground state.", "In r²SCAN+rVV10, a gap as narrow as this crystal's is often half the real one, or less."]}, "run_times": {"this_property": ["Our DFT code, r²SCAN+rVV10 single point with density of states (4 atoms, 7×7×7 k-mesh, 14×14×14 k-mesh for the density of states): 14 s on 16 vCPUs (Intel Xeon)."]}}